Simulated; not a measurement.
{"formula": "C10H6Cl4CuF2N2", "space_group": "P-1", "property": "electric field gradients and quadrupole couplings", "method": {"name": "r²SCAN+rVV10", "program": "dft", "known_error": "In our tests on 74 crystals, none a known magnet or with a U, 83 quadrupole couplings lay typically 10% from the measured ones, but small ones can be far off, and in four salts with nearly degenerate d orbitals Fe's Mössbauer splittings were mostly 1.6 to 3 times too large."}, "notes": ["The gradients are for atoms at rest. Vzz is the tensor's principal value of largest size. A coupling is the size of eQVzz/h, for the isotope's tabulated quadrupole moment Q (Stone, IAEA, INDC(NDS)-0833, 2021). A site's number counts its element's sites in the structure's order.", "The gradients are those of the magnetic state, whose order, uneven filling of the orbitals or slight distortion can give a site a gradient or an asymmetry that the structure's symmetry forbids. Where it makes a site's atoms differ, the largest is given. An NQR line leaves out the hyperfine field of that order, which would split it.", "Our tests had no ²H, and no ¹⁴N in a molecule. Where water or a CH₃, NH₃ or NH₄ group turns, a measured coupling is an average, and can be far smaller.", "The remaining notes are on the crystal's structure and ground state.", "r²SCAN binds monovalent Cu in halides too weakly against divalent Cu and the metal, by 0.3 to 0.5 eV for each Cu atom in our tests against measurement. So it makes the real CuCl, CuBr and CuI unstable, and halides with less Cu too stable.", "Without a U, the gap in r²SCAN+rVV10 of a compound with moments on an open d shell can be several times too narrow.", "r²SCAN+rVV10 can choose the wrong magnetic order, or give one to a crystal that really has none."], "caution": "Some of these results are doubtful; see the notes after them.", "values": {"sites": {"Cu": {"Vzz_1e21_V_per_m2": -11.8, "asymmetry": 0.14, "Vzz_axis": "at 86° to its shortest bond (to N)", "isotope": "63Cu", "quadrupole_coupling_size_MHz": 62.8, "highest_NQR_line_MHz": 31.5}, "C1": {"Vzz_1e21_V_per_m2": -2.75, "asymmetry": 0.74}, "C2": {"Vzz_1e21_V_per_m2": -4.13, "asymmetry": 0.87}, "C3": {"Vzz_1e21_V_per_m2": -2.34, "asymmetry": 0.63}, "C4": {"Vzz_1e21_V_per_m2": 3.42, "asymmetry": 0.14}, "C5": {"Vzz_1e21_V_per_m2": 2.65, "asymmetry": 0.37}, "C6": {"Vzz_1e21_V_per_m2": -2.38, "asymmetry": 0.73}, "C7": {"Vzz_1e21_V_per_m2": 2.92, "asymmetry": 0.48}, "C8": {"Vzz_1e21_V_per_m2": -2.87, "asymmetry": 0.69}, "C9": {"Vzz_1e21_V_per_m2": 3.28, "asymmetry": 0.13}, "C10": {"Vzz_1e21_V_per_m2": -4.14, "asymmetry": 0.86}, "N1": {"Vzz_1e21_V_per_m2": -5.75, "asymmetry": 0.16, "isotope": "14N", "quadrupole_coupling_size_MHz": 2.84, "highest_NQR_line_MHz": 2.24}, "N2": {"Vzz_1e21_V_per_m2": -5.67, "asymmetry": 0.14, "isotope": "14N", "quadrupole_coupling_size_MHz": 2.8, "highest_NQR_line_MHz": 2.2}, "H1": {"Vzz_1e21_V_per_m2": 2.75, "asymmetry": 0.09, "isotope": "2H", "quadrupole_coupling_size_MHz": 0.19, "highest_NQR_line_MHz": 0.147}, "H2": {"Vzz_1e21_V_per_m2": 2.81, "asymmetry": 0.04, "isotope": "2H", "quadrupole_coupling_size_MHz": 0.194, "highest_NQR_line_MHz": 0.147}, "H3": {"Vzz_1e21_V_per_m2": 2.83, "asymmetry": 0.05, "isotope": "2H", "quadrupole_coupling_size_MHz": 0.196, "highest_NQR_line_MHz": 0.149}, "H4": {"Vzz_1e21_V_per_m2": 2.69, "asymmetry": 0.06, "isotope": "2H", "quadrupole_coupling_size_MHz": 0.186, "highest_NQR_line_MHz": 0.142}, "H5": {"Vzz_1e21_V_per_m2": 2.65, "asymmetry": 0.08, "isotope": "2H", "quadrupole_coupling_size_MHz": 0.183, "highest_NQR_line_MHz": 0.141}, "H6": {"Vzz_1e21_V_per_m2": 2.84, "asymmetry": 0.04, "isotope": "2H", "quadrupole_coupling_size_MHz": 0.197, "highest_NQR_line_MHz": 0.149}, "Cl1": {"Vzz_1e21_V_per_m2": 35.6, "asymmetry": 0.13, "isotope": "35Cl", "quadrupole_coupling_size_MHz": 70.4, "highest_NQR_line_MHz": 35.3}, "Cl2": {"Vzz_1e21_V_per_m2": 11.3, "asymmetry": 0.56, "isotope": "35Cl", "quadrupole_coupling_size_MHz": 22.4, "highest_NQR_line_MHz": 11.8}, "Cl3": {"Vzz_1e21_V_per_m2": 36.3, "asymmetry": 0.15, "isotope": "35Cl", "quadrupole_coupling_size_MHz": 71.8, "highest_NQR_line_MHz": 36.0}, "Cl4": {"Vzz_1e21_V_per_m2": 14.5, "asymmetry": 0.26, "isotope": "35Cl", "quadrupole_coupling_size_MHz": 28.7, "highest_NQR_line_MHz": 14.5}, "F1": {"Vzz_1e21_V_per_m2": 28.0, "asymmetry": 0.16}, "F2": {"Vzz_1e21_V_per_m2": 28.0, "asymmetry": 0.18}}}, "structure": {"cell": {"a": 7.299, "b": 8.711, "c": 10.383, "alpha": 86.92, "beta": 84.3, "gamma": 82.22}, "sites": [["Cu", "2i", 0.1278, 0.3825, 0.1191], ["C", "2i", -0.0078, 0.3497, 0.7242], ["C", "2i", 0.089, 0.2588, 0.6288], ["C", "2i", 0.1356, 0.5581, 0.642], ["C", "2i", 0.2136, 0.318, 0.5367], ["C", "2i", 0.2365, 0.4723, 0.5433], ["C", "2i", 0.2524, 0.0918, 0.9902], ["C", "2i", 0.3331, 0.988, 0.8975], ["C", "2i", 0.3822, 0.2964, 0.8855], ["C", "2i", 0.4434, 0.0435, 0.7941], ["C", "2i", 0.4689, 0.1982, 0.7914], ["N", "2i", 0.018, 0.4985, 0.7315], ["N", "2i", 0.2708, 0.2421, 0.9833], ["H", "2i", 0.1052, 0.6955, 0.2029], ["H", "2i", 0.2869, 0.249, 0.4593], ["H", "2i", 0.3272, 0.5264, 0.4711], ["H", "2i", 0.3116, 0.8671, 0.9072], ["H", "2i", 0.4001, 0.4181, 0.8831], ["H", "2i", 0.4876, 0.0336, 0.2793], ["Cl", "2i", 0.127, 0.0262, 0.1263], ["Cl", "2i", 0.1474, 0.6336, 0.9697], ["Cl", "2i", 0.1536, 0.7524, 0.6454], ["Cl", "2i", 0.3876, 0.3637, 0.2234], ["F", "2i", 0.0599, 0.1103, 0.6263], ["F", "2i", 0.4191, 0.7455, 0.3047]], "relaxed_in": "r²SCAN+rVV10", "starting_structure": "a measured one from the Crystallography Open Database"}, "ground_state": {"method": "r²SCAN+rVV10", "program": "dft", "energy_above_hull_meV_per_atom": 272, "magnetic_order": "antiferromagnetic"}, "notes_on_the_results": {"notes": ["By Löwdin's projections, Cu's d orbitals hold 9.38 electrons, and dxy + dx²−y² − (dxz + dyz)/2 − dz² is −0.54, with z along the axis of Vzz. These counts move charge from anions to cations, so they compare only between sites with like neighbours, and to about 0.03 electron. A positive imbalance makes Vzz more positive, but uneven p orbitals, which aren't counted, often outweigh it.", "Where the asymmetry is near 1, Vzz's sign and axis say little."]}, "run_times": {"this_property": ["r²SCAN+rVV10 single point with electric field gradients (50 atoms, 60 k-points, spin-polarised): 1.8 min on 16 vCPUs (AMD EPYC).", "r²SCAN+rVV10 single point (50 atoms, 60 k-points, spin-polarised): 4.6 min on 16 vCPUs (Intel Xeon).", "Together these used 1.7 vCPU-hours."]}}